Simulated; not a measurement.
{"formula": "Cs2TlUI8", "space_group": "P-1", "property": "magnetic ground state among collinear orders", "method": {"name": "r²SCAN+U (U = 1 eV on uranium)", "program": "dft", "known_error": "On oxides and halides of Ce and uranium we have tested it on only two measured magnets, which are too few to give its error."}, "notes": ["The moments are spins alone, and a site's is that within a sphere whose radius is about 0.4 of its atom's shortest bond.", "A label such as I1 counts that element's sites, in the structure's order.", "The values with spin–orbit coupling rest on a further run, with no atom moved and the spins started along c. All the others leave it out. A small change in an actinide's spin doesn't show that the coupling matters little.", "The moments on uranium are the spins alone, without the orbital moment, which opposes the spin and is usually as large or larger. The real moments on uranium, and their order, may be quite different, or they may vanish.", "In our tests on UO₂, CeO₂ and CeF₃, the gap in r²SCAN+U was about 1 to 3 eV too narrow (against the measured gaps in Chen and Kaltsoyannis, J. Phys. Chem. C 126, 11426, 2022; Lukens et al., Chemical Science, 2023; and Itoh et al., Journal of Luminescence, 2009)."], "caution": "Some of these results are doubtful; see the notes after them.", "values": {"magnetic_order": "antiferromagnetic", "kind_of_order_is_decided_in_this_method": true, "net_moment_μB_per_formula_unit": 0.0, "site_moments_μB": {"U": [1.65, -1.65], "I1": [0.08, -0.08], "I2": [0.09, -0.09], "I4": [0.07, -0.07]}, "with_spin_orbit": {"sizes_of_spin_moments_μB": {"U": 1.48}}, "without_it_on_the_same_k_points": {"sizes_of_spin_moments_μB": {"U": 1.65}}, "list_of_orders": [{"order": "the ground state's order (spins opposed in all of the U–U pairs at 7.36 Å, all at 9.44 Å and all at 10.07 Å)", "energy_meV_per_magnetic_atom": -2.4}, {"order": "spins opposed in all of the U–U pairs at 7.36 Å, none at 9.44 Å and all at 10.07 Å", "energy_meV_per_magnetic_atom": -1.9}, {"order": "spins opposed in none of the U–U pairs at 7.36 Å, none at 9.44 Å and all at 10.07 Å", "energy_meV_per_magnetic_atom": -1.6}, {"order": "spins opposed in all of the U–U pairs at 7.36 Å, all at 9.44 Å and none at 10.07 Å", "energy_meV_per_magnetic_atom": -1.1}, {"order": "parallel spins", "energy_meV_per_magnetic_atom": 0}]}, "structure": {"cell": {"a": 7.362, "b": 9.436, "c": 10.203, "alpha": 93.52, "beta": 112.23, "gamma": 103.48}, "sites": [["Cs", "2i", 0.1551, 0.5473, 0.7973], ["Tl", "1a", 0, 0, 0], ["U", "1b", 0, 0, 0.5], ["I", "2i", 0.2083, 0.8724, 0.3469], ["I", "2i", 0.255, 0.2971, 0.5196], ["I", "2i", 0.2726, 0.3558, 0.1186], ["I", "2i", 0.3009, 0.9759, 0.7839]], "relaxed_in": "r²SCAN+U (U = 1 eV on uranium)", "starting_structure": "a calculated one from the Alexandria database"}, "ground_state": {"method": "r²SCAN+U", "program": "dft", "energy_above_hull_meV_per_atom": 91}, "notes_on_the_results": {"notes": ["By their coarse meshes of k-points, the list's energies can be several meV off.", "Spins are opposed in all of the U–U pairs at 7.36 Å and in all at 9.44 Å. The spins form alternating (1 −1 0) layers, 6.2 Å apart. With its spins parallel, the net moment is 1.00 μB per formula unit, which counts the spin outside the spheres too.", "This is the lowest state found from nine collinear starts. The list's distances and energies, per U, are from rougher runs with fewer k-points, on the structure relaxed from parallel spins. With the full k-points, and relaxed only where that promised a gain, this state lies 2.3 meV per U below parallel spins. Relaxing this order promised next to no gain, so its structure is the one to which the parallel start relaxed. The list leaves out further states, from −0.8 up.", "The electrons with a U may settle in several states, and this is the lowest that a search found in this cell.", "The ground state's band edges weren't searched for again with spin–orbit coupling, so its gap with that may be too wide."]}}